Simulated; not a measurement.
{"step": "cyclo[CH2CH2CH2CHCH]* → cyclo[CH2CH2CHCHCH]* + H*", "face": "RuAl(110)", "about": "Part of a network of reactions for the thermal atomic layer deposition of RuAl on itself. The slab was cut from the crystal at rev-vdW-DF2's lattice (a = 2.993 Å), and is 6.3 Å thick, with its lowest 50% of atoms held and Al and Ru outermost. In rev-vdW-DF2 its surface energy is 42% above that of the lowest face that was tried, (100), at chemical potentials midway between those of the film's equilibria with its two neighbouring solids. In rev-vdW-DF2's tests of this slab with Cl, CO and an adatom, a finer k-mesh than the energies' moved an energy of adsorption by up to 0.007 eV (0.4%), a wider cell (where the site was the same) by 0.01 eV (0.6%), and more held layers by 0.05 eV (2.7%), where the percentages are of those energies' mean size. The clean slab has no moment in rev-vdW-DF2, but r²SCAN+rVV10 has a magnetic state that is 1 meV an atom lower, which isn't used.", "method": "Plane-wave PAW DFT in our DFT code. rev-vdW-DF2 made the structures and vibrations, from starts that learned potentials proposed, and r²SCAN+rVV10, optB88-vdW and RPBE are single points on those structures. optB88-vdW is close kin to rev-vdW-DF2, so their agreement shows little, and RPBE has no dispersion, so it binds large fragments too weakly. A star marks what is adsorbed. Each fragment is alone in its cell on a clean face, where a film that grows is crowded and rough. Energies are electronic, with no zero-point energy unless they say so. The slab is Al32Ru32, with its lowest 32 atoms held, in a cell of 1.01 nm² by 25 Å, with a dipole correction. Its k-mesh is 2×2 shifted for structures and 3×3 for energies, which are extrapolated from a Gaussian smearing of 0.2 eV. Each energy had a search for lower electronic states. rev-vdW-DF2's also tested for a magnet, and the other methods have spin only where it found one. Wavenumbers are with the slab held still, so by the reduced mass the stretch of a bond to one of its atoms is too low, by up to about half where that atom is much the lighter. Reactants and products are each at their lowest found, and apart, from runs that aren't among those timed here. Free molecules and solids were relaxed in rev-vdW-DF2 too, in cells and meshes of their own, and each method has one cutoff for them and the slab. Atoms count as bonded within 1.22 times the sum of their covalent radii plus 0.1 Å, and hollows of different stacking aren't told apart.", "search": "The learned potential PET-MAD began 18 scans and 40 guesses with the bonds half made, and refined the lowest, which it also tried at 24 other places. Another learned potential climbed from 32 copies of the lowest tops. DFT tried 2 of the lowest paths, and a lower one may exist. Moves between sites and conformers are taken to be faster than the step. One calculator jumped between all these structures, which is the likely cause of any warning on its trajectory's energy.", "known_errors": ["Against 15 barriers of small molecules on Ru, Rh, Ir and NiAl, derived from measurements (three are those of functionals that match molecular beams, one of them RPBE), the mean absolute error was 0.41 eV (46% of the mean size) in rev-vdW-DF2, 0.50 (55%) in r²SCAN+rVV10, 0.35 (39%) in optB88-vdW and 0.16 (18%) in RPBE. On average rev-vdW-DF2 put the 7 from the gas 0.56 eV (77%) too low, the 5 splittings on the surface 0.29 eV (31%) too low and the 3 recombinations 0.28 eV (22%) too high. In rev-vdW-DF2, 29 differences between them of over 0.2 eV (0.87 on average) were 58% off, and 86% had the right sign. So rev-vdW-DF2 missed our pass mark (0.2 eV and 25%, with differences under 50% off and 85% right in sign). RPBE met it. Trends between faces are barely tested. No measured case had a halogen, a precursor or a large ligand, or was on Mo or a silicide.", "A random 162 steps were searched again on PET-MAD alone, about three times as hard and from another seed. In rev-vdW-DF2 its top was over 0.1 eV lower (about 14% of a typical barrier) in 24, and that much higher in 11. Only 10 of the lower ones were converged saddles that lead to the products, and those were at most 0.5 eV lower.", "As a test of the program alone, VASP made r²SCAN+rVV10 single points on the same structures for 1099 steps of smaller fragments without spin. Its barriers differed from our DFT code's by a mean 0.004 eV (0.6% of their mean size), and by at most 0.03."], "outcome": "The top is a saddle that was converged on DFT's forces, with a negative curvature along its mode. DFT relaxations from its two sides gave the structures before and after it. Those could stop at 0.05 eV/Å, so either may be a shelf and no true minimum.", "top_above_the_reactants_eV": {"rev-vdW-DF2": 0.32, "r²SCAN+rVV10": 0.27, "optB88-vdW": 0.38, "RPBE": 0.44, "range": "0.17 eV, 48% of their mean size (0.11 eV without RPBE)"}, "top_above_the_free_molecule_eV": {"rev-vdW-DF2": -1.09, "r²SCAN+rVV10": -1.31, "optB88-vdW": -0.95, "RPBE": 0.16, "range": "1.47 eV, 168% of their mean size (0.36 eV without RPBE)", "signs": "differ, but only by RPBE's"}, "reaction_energy_eV": {"rev-vdW-DF2": -0.29, "r²SCAN+rVV10": -0.43, "optB88-vdW": -0.19, "RPBE": -0.13, "range": "0.30 eV, 115% of their mean size (0.24 eV without RPBE)", "signs": "agree"}, "rates": {"about": "By transition-state theory, at kT/h over the highest in free energy of the top and the two sides, with no tunnelling, diffusion or count of equivalent paths. Where two fragments meet, a constant is per site, and is to be multiplied by both coverages. The adsorbate's atoms vibrate harmonically on a rigid slab, with imaginary modes and those under 50 cm⁻¹ raised to that, which understates the entropy of what is loosely bound.", "°C": [200, 300, 400], "forward": {"rev-vdW-DF2_zero_point_change_to_the_top_eV": -0.13, "rev-vdW-DF2_prefactor_over_the_top_at_300_°C_per_s": "5.8e+12", "log10_rate_constant_per_s": {"rev-vdW-DF2": [10.6, 11.1, 11.4], "r²SCAN+rVV10": [11.2, 11.5, 11.8], "optB88-vdW": [10.0, 10.6, 11.0], "RPBE": [9.4, 10.0, 10.5], "range": [1.8, 1.5, 1.3], "range_without_RPBE": [1.2, 0.9, 0.8]}}, "backward": {"rev-vdW-DF2_zero_point_change_to_the_top_eV": 0.01, "rev-vdW-DF2_prefactor_over_the_top_at_300_°C_per_s": "1.4e+13", "log10_rate_constant_per_s": {"rev-vdW-DF2": [6.4, 7.6, 8.5], "r²SCAN+rVV10": [5.5, 6.9, 7.9], "optB88-vdW": [6.9, 8.0, 8.8], "RPBE": [6.9, 8.0, 8.8], "range": [1.4, 1.1, 0.9], "range_without_RPBE": [1.4, 1.1, 0.9]}}, "from_the_gas": {"about": "Of an ideal gas that is trapped at every collision, and then either leaves or takes this step, on 15 sites a nm².", "collisions_per_site_and_s_at_10_Pa": [9800.0, 8900.0, 8200.0], "log10_chance_per_collision": {"rev-vdW-DF2": [0.0, 0.0, 0.0], "r²SCAN+rVV10": [0.0, 0.0, 0.0], "optB88-vdW": [0.0, 0.0, 0.0], "RPBE": [-5.4, -5.2, -5.1], "range": [5.4, 5.2, 5.1], "range_without_RPBE": [0.0, 0.0, 0.0]}}}, "in_rev-vdW-DF2": {"apart": {"cyclo[CH2CH2CH2CHCH]*": "C to 1 Ru; C to 2 Ru; H to 1 Ru", "cyclo[CH2CH2CHCHCH]*": "C to 1 Ru (×2); C to 2 Ru; H to 1 Ru", "H*": "H to 2 Ru"}, "along_the_path": {"before": {"eV_against_the_top_on_the_structures_mesh": -0.06, "parting_C11–H13_Å": 1.22, "bonded": "C to 1 Ru (×3); H to 1 Ru"}, "top": {"eV_against_the_top_on_the_structures_mesh": 0.0, "parting_C11–H13_Å": 1.48, "bonded": "C to 1 Ru (×3); H to 1 Ru"}, "after": {"eV_against_the_top_on_the_structures_mesh": -0.55, "parting_C11–H13_Å": 2.61, "bonded": "C to 1 Ru (×3); H to 1 Al and 2 Ru"}}, "at_the_top": {"bonds_to_the_slab_Å": {"C1–Ru(s)": [2.24], "C3–Ru(s)": [2.15], "C11–Ru(s)": [2.28], "H13–Ru(s)": [1.7]}, "own_bonds_Å": {"C1–C3": 1.48, "C3–C5": 1.54, "C5–C8": 1.55, "C1–C11": 1.45, "C8–C11": 1.53}, "bader_charge_e": -0.39, "bader_charges_e": {"C1": -0.19, "C3": -0.14, "C5": 0.02, "C8": 0.03, "C11": -0.09}, "work_function_eV": {"clean": 4.91, "with_it": 4.14}, "d_band_centre_of_the_bonded_atoms_when_clean_eV": -0.83, "largest_move_of_a_slab_atom_Å": 0.26, "wavenumbers_cm-1": "726i 66 75 115 180 224 318 356 501 573 663 708 776 821 879 899 930 934 984 1032 1054 1107 1149 1186 1206 1226 1251 1298 1315 1423 1436 1737 2910 2914 2922 2947 2966 2983 3028", "structure_Å": "C1 0.00 0.00 2.09; H2 -0.89 0.60 2.32; C3 1.33 0.63 2.15; H4 1.33 1.68 2.51; C5 2.22 -0.31 2.99; H6 3.23 -0.45 2.57; H7 2.36 0.14 3.98; C8 1.44 -1.65 3.12; H9 1.32 -1.93 4.18; H10 1.97 -2.49 2.64; C11 0.06 -1.39 2.50; H12 -0.81 -1.79 3.04; H13 -0.13 -2.41 1.45; Ru(s) -0.06 -1.23 0.23; Ru(s) 1.74 1.23 0.13"}}, "notes": ["No barrier was sought between the gas and its adsorbed state."], "run_times": ["a search for a fragment's poses with the learned potential PET-MAD (77 atoms): 363 s on 16 vCPUs (AMD EPYC).", "a search for a step's saddles with the learned potential PET-MAD (77 atoms): 817 s on 16 vCPUs (AMD EPYC).", "rev-vdW-DF2 search for a saddle and its ends in our DFT code, with the learned potential PET-MAD choosing the steps (77 atoms): 440 s on 16 vCPUs (Intel Xeon).", "rev-vdW-DF2 relaxation of a slab in our DFT code (64 atoms): 22 s on 16 vCPUs (AMD EPYC).", "rev-vdW-DF2 single point on a slab in our DFT code, with a search for lower electronic states, 3 runs (64 to 77 atoms): 15 to 615 s each on 16 vCPUs (AMD EPYC, Intel Xeon).", "r²SCAN+rVV10 single point on a slab in our DFT code, with a search for lower electronic states, 2 runs (64 to 77 atoms): 119 to 202 s each on 16 vCPUs (Intel Xeon).", "optB88-vdW single point on a slab in our DFT code, with a search for lower electronic states, 2 runs (64 to 77 atoms): 29 to 49 s each on 16 vCPUs (AMD EPYC, Intel Xeon).", "RPBE single point on a slab in our DFT code, with a search for lower electronic states, 2 runs (64 to 77 atoms): 24 to 39 s each on 16 vCPUs (AMD EPYC).", "searches for saddles and their ends with a learned potential, and not DFT (77 atoms): 19 s on one shared H100.", "rev-vdW-DF2 force constants of an adsorbate by finite differences in our DFT code, 3 runs (77 atoms): 224 to 774 s each on 16 vCPUs (AMD EPYC, Intel Xeon)."]}